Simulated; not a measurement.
{"material": "amorphous SiO₂/largely crystalline HfO₂ with an oxide layer of Li", "family": "dipole layers between amorphous silica and largely crystalline hafnia", "design": {"dopant": "Li", "codopant": null, "share": 50}, "added_cations_1e14_per_cm2": {"Li": 7.26}, "method": "Learned potentials made this structure. NEP89 quenched the two films, and PET-MAD relaxed them, and then, with every mass set to 25 u, melted the middle of the stack at 5000 K, held it at 3200 K for 4.5 ps, cooled it to 1400 K in 9 ps and then to 100 K, and relaxed it. r²SCAN at 500 eV (PAW, Γ point, dipole correction) then relaxed it for up to 12 steps, towards 0.12 eV/Å. Atoms tagged 0 stayed where the potentials put them, and those tagged 2 moved as one body. The undoped stacks' and crystalline oxides' values were calculated beforehand in the DFT code, with the same PAW files. A threshold shift is the vacuum step of a blank, which is the same stack with a layer of HfO₂, less this stack's.", "check_against_measurements": "This method missed its check: for six elements, differences between mean shifts were 0.32 V off, where 0.25 was allowed and predicting no change gives 0.44. That supports a large change's direction, and not its size. The other quantities are unchecked. No measured shift was compared for Li.", "limits": "There is no silicon channel, gate metal or fixed charge, and the layer was put at the interface by hand. The potentials have no explicit long-range electrostatics. PET-MAD's energies favour large dipoles more than r²SCAN's do, so it probably exaggerates differences between layers. The slab's free faces can set its gap. The melt's height is fixed by an assumed volume for each oxide, which the added thickness mostly repeats.", "note": "This is one small glass. Its step scatters from glass to glass by 0.6 to 1.2 V, depending on the layer, so only the mean of many is a prediction. A state's shares are as the DFT code divides it among the atoms, and another division would give other shares.", "zero_of_the_shifts": "The blank only adds HfO₂ to HfO₂, which should shift nothing, yet its vacuum step lies 0.26 ± 0.05 V from that of the stack with no layer, for an unknown cause. So the zero of these shifts is unsure by about that much, and those from the blank were mostly more negative than the measured ones.", "threshold_shift_of_all_cells_V": {"mean": -0.852, "standard_error": 0.079, "cells": 126, "mean_from_the_stack_with_no_layer": -0.586}, "r2SCAN": {"vacuum_step_hafnia_less_silica_eV": -1.814, "slab_gap_eV": 3.384, "highest_filled_state_shares": {"O": 0.91, "Si": 0.05, "Hf": 0.0, "Li": 0.05}, "lowest_empty_state_shares": {"O": 0.36, "Si": 0.0, "Hf": 0.59, "Li": 0.05}, "threshold_shift_V": 0.4, "largest_force_left_eV_per_angstrom": 0.064, "dopants": {"Li": {"effective_coordination_number": 3.23, "oxygen_bond_angstrom": 1.936, "share_of_its_oxygens_on_Si": 0.58, "share_of_its_oxygens_on_Hf": 0.73}}, "Si_O_Si_bridges": 39, "oxygens_on_one_Si": 18, "O_O_bonds": 0}, "structure_from_the_learned_potentials": {"cell_angstrom": [10.5, 10.5, 27.0], "elements": "O O O O O Si Si O Si Si Si O Si Si O O O Si O Si Si O O Si Si Si O O O O O Si O O O O O O O O Si O O O Si O O O O O O O O Si O O O Si Si O Si Si Si O Si O Si O O O O O Hf O O O Hf O Hf O O O O O O O Hf O O O Hf Hf O O O O Hf O O O O O O Hf Hf O Hf O Hf O O Hf O O Hf Hf O O Hf O Hf O Hf O Hf O Hf O O Hf O Hf O O Hf O O O O O O O Hf Hf Li Li O Li O Li O O Li Li Li Li", "tags": "101011000000111100101101001100010011001110100001010111001011010010110110211222221212112212212221212111111112222111222112211211122212121221211211111111111111", "positions_angstrom": [[9.18, 5.764, 12.448], [6.463, 9.793, 5.053], [7.169, 4.355, 11.868], [7.145, 3.904, 5.434], [1.927, 4.964, 14.789], [9.323, 0.783, 8.79], [5.062, 9.721, 5.891], [4.737, 3.018, 5.977], [2.286, 0.317, 5.97], [1.471, 7.931, 7.239], [6.609, 5.971, 8.326], [3.157, 4.156, 7.707], [10.289, 1.85, 12.89], [8.797, 4.408, 11.686], [9.978, 7.74, 10.975], [7.055, 3.298, 16.788], [5.326, 6.929, 7.951], [5.747, 4.28, 6.168], [1.383, 9.409, 11.183], [3.699, 2.698, 7.166], [9.753, 7.262, 12.526], [4.931, 1.859, 11.169], [3.79, 0.089, 5.334], [5.756, 6.245, 16.028], [8.681, 3.822, 6.002], [6.807, 9.943, 8.32], [9.828, 9.982, 9.612], [0.439, 7.163, 13.615], [4.597, 8.189, 5.781], [6.177, 4.528, 7.719], [0.676, 4.201, 8.345], [3.863, 2.004, 9.911], [8.748, 3.639, 7.621], [8.982, 10.395, 5.114], [9.467, 3.166, 12.43], [6.667, 5.889, 9.91], [1.889, 9.407, 6.682], [8.011, 6.479, 7.605], [9.798, 2.145, 9.512], [7.678, 0.802, 8.784], [2.193, 4.461, 8.989], [4.516, 2.015, 8.385], [0.84, 1.46, 11.718], [9.978, 0.842, 7.33], [9.97, 1.032, 5.714], [5.452, 10.163, 7.43], [8.366, 7.775, 5.291], [2.859, 3.3, 10.068], [2.732, 6.909, 6.987], [1.125, 8.192, 8.82], [0.962, 0.732, 5.106], [4.766, 5.074, 11.997], [2.867, 0.721, 10.105], [0.362, 8.802, 10.086], [9.45, 2.54, 5.354], [2.49, 1.681, 6.844], [6.524, 7.111, 11.953], [7.912, 9.303, 5.632], [3.226, 4.29, 18.287], [6.592, 9.194, 9.677], [9.066, 6.73, 6.346], [6.162, 5.629, 11.467], [4.341, 6.862, 6.642], [4.889, 5.607, 5.737], [1.998, 0.377, 11.428], [9.337, 5.275, 5.664], [9.761, 3.649, 8.885], [4.029, 5.665, 18.311], [0.046, 7.358, 6.676], [2.273, 5.776, 9.817], [9.201, 4.534, 10.129], [7.828, 9.237, 7.265], [9.658, 9.526, 20.407], [5.433, 2.289, 14.042], [4.404, 9.772, 18.324], [0.27, 0.776, 20.128], [6.989, 7.775, 21.498], [5.838, 2.525, 21.938], [4.398, 2.524, 20.418], [3.03, 9.517, 21.88], [9.83, 9.403, 18.206], [0.586, 6.026, 21.943], [9.343, 6.118, 18.291], [5.838, 6.029, 21.938], [1.214, 0.667, 17.486], [9.391, 2.558, 18.239], [6.99, 4.276, 21.503], [3.028, 6.02, 21.891], [7.21, 9.074, 15.27], [0.271, 4.274, 20.131], [9.655, 2.526, 20.41], [6.481, 8.382, 13.488], [2.993, 0.774, 19.932], [5.518, 4.274, 20.122], [3.029, 2.516, 21.896], [8.622, 8.28, 13.174], [9.656, 6.026, 20.406], [4.106, 2.852, 18.217], [0.586, 2.523, 21.947], [7.21, 6.143, 16.848], [3.1, 2.239, 15.879], [5.311, 0.958, 16.727], [5.877, 6.696, 14.477], [9.13, 9.806, 14.563], [5.287, 2.829, 15.973], [0.594, 9.796, 14.886], [8.328, 7.797, 17.638], [5.52, 7.772, 20.112], [4.401, 6.022, 20.417], [2.996, 7.762, 19.932], [8.277, 2.529, 21.875], [3.181, 0.866, 17.604], [2.944, 0.372, 12.754], [0.652, 2.163, 14.237], [1.738, 7.771, 21.517], [1.736, 4.271, 21.523], [8.246, 4.276, 19.918], [1.857, 4.108, 17.525], [1.045, 9.268, 16.685], [8.246, 0.78, 19.918], [6.987, 0.776, 21.501], [1.711, 7.353, 16.627], [8.843, 0.626, 17.786], [8.277, 9.526, 21.868], [8.586, 4.317, 17.541], [7.259, 9.644, 17.765], [1.38, 3.34, 15.696], [2.993, 4.263, 19.939], [0.587, 9.523, 21.945], [4.403, 9.522, 20.409], [6.433, 10.115, 12.371], [1.738, 0.772, 21.519], [5.012, 7.509, 16.749], [0.274, 7.776, 20.123], [4.914, 0.679, 12.983], [5.838, 9.526, 21.931], [8.278, 6.029, 21.87], [8.848, 0.734, 15.909], [8.248, 7.773, 19.916], [4.877, 9.553, 14.307], [3.029, 9.821, 16.269], [5.516, 0.776, 20.116], [5.307, 9.439, 16.307], [0.522, 6.344, 15.437], [5.996, 0.339, 18.417], [6.953, 0.196, 10.716], [10.033, 4.58, 16.069], [5.582, 3.35, 12.323], [4.906, 4.845, 15.857], [2.062, 0.473, 14.501], [9.64, 7.933, 16.087], [9.257, 0.63, 13.109], [3.362, 7.348, 17.81], [3.153, 5.099, 11.184], [7.402, 7.81, 10.426], [3.945, 5.362, 14.158]]}, "structure_after_r2SCAN": {"cell_angstrom": [10.5, 10.5, 27.0], "elements": "O O O O O Si Si O Si Si Si O Si Si O O O Si O Si Si O O Si Si Si O O O O O Si O O O O O O O O Si O O O Si O O O O O O O O Si O O O Si Si O Si Si Si O Si O Si O O O O O Hf O O O Hf O Hf O O O O O O O Hf O O O Hf Hf O O O O Hf O O O O O O Hf Hf O Hf O Hf O O Hf O O Hf Hf O O Hf O Hf O Hf O Hf O Hf O O Hf O Hf O O Hf O O O O O O O Hf Hf Li Li O Li O Li O O Li Li Li Li", "tags": "101011000000111100101101001100010011001110100001010111001011010010110110211222221212112212212221212111111112222111222112211211122212121221211211111111111111", "positions_angstrom": [[9.373, 5.84, 12.472], [6.463, 9.793, 5.053], [7.28, 4.516, 11.929], [7.145, 3.904, 5.434], [2.146, 5.211, 14.69], [9.325, 0.818, 8.786], [5.062, 9.721, 5.891], [4.737, 3.018, 5.977], [2.286, 0.317, 5.97], [1.471, 7.931, 7.239], [6.609, 5.971, 8.326], [3.157, 4.156, 7.707], [10.466, 1.983, 12.875], [8.905, 4.509, 11.702], [10.033, 7.802, 10.942], [7.324, 3.566, 16.653], [5.326, 6.929, 7.951], [5.747, 4.28, 6.168], [1.421, 9.499, 11.188], [3.699, 2.698, 7.166], [9.884, 7.363, 12.508], [4.996, 1.995, 11.142], [3.79, 0.089, 5.334], [5.931, 6.503, 16.009], [8.681, 3.822, 6.002], [6.807, 9.943, 8.32], [9.845, 10.031, 9.62], [0.606, 7.378, 13.555], [4.597, 8.189, 5.781], [6.177, 4.528, 7.719], [0.676, 4.201, 8.345], [3.904, 2.055, 9.909], [8.748, 3.639, 7.621], [8.982, 10.395, 5.114], [9.561, 3.238, 12.4], [6.706, 5.938, 9.908], [1.889, 9.407, 6.682], [8.011, 6.479, 7.605], [9.781, 2.177, 9.523], [7.68, 0.812, 8.768], [2.195, 4.472, 8.987], [4.516, 2.015, 8.385], [1.033, 1.593, 11.717], [9.978, 0.842, 7.33], [9.97, 1.032, 5.714], [5.452, 10.163, 7.43], [8.366, 7.775, 5.291], [2.888, 3.337, 10.072], [2.732, 6.909, 6.987], [1.152, 8.239, 8.818], [0.962, 0.732, 5.106], [4.871, 5.26, 12.02], [2.972, 0.734, 10.106], [0.415, 8.882, 10.077], [9.45, 2.54, 5.354], [2.49, 1.681, 6.844], [6.711, 7.253, 11.939], [7.912, 9.303, 5.632], [3.493, 4.616, 18.184], [6.636, 9.195, 9.684], [9.066, 6.73, 6.346], [6.284, 5.78, 11.488], [4.341, 6.862, 6.642], [4.889, 5.607, 5.737], [2.12, 0.431, 11.446], [9.337, 5.275, 5.664], [9.757, 3.676, 8.889], [4.288, 5.998, 18.232], [0.046, 7.358, 6.676], [2.283, 5.8, 9.789], [9.229, 4.6, 10.121], [7.828, 9.237, 7.265], [9.91, 9.871, 20.311], [5.62, 2.482, 13.946], [4.661, 10.097, 18.254], [0.523, 1.121, 20.031], [7.242, 8.12, 21.402], [6.091, 2.871, 21.841], [4.651, 2.869, 20.322], [3.282, 9.862, 21.784], [10.082, 9.712, 18.112], [0.838, 6.371, 21.847], [9.562, 6.455, 18.189], [6.091, 6.374, 21.841], [1.431, 0.991, 17.387], [9.646, 2.892, 18.139], [7.243, 4.621, 21.407], [3.281, 6.365, 21.795], [7.446, 9.168, 15.286], [0.524, 4.619, 20.034], [9.908, 2.871, 20.314], [6.674, 8.56, 13.466], [3.245, 1.119, 19.836], [5.771, 4.619, 20.025], [3.282, 2.861, 21.8], [8.775, 8.392, 13.169], [9.909, 6.371, 20.31], [4.365, 3.179, 18.134], [0.839, 2.868, 21.851], [7.422, 6.41, 16.759], [3.328, 2.514, 15.8], [5.541, 1.262, 16.66], [5.944, 6.909, 14.43], [9.383, 9.914, 14.543], [5.543, 3.091, 15.859], [0.852, 10.031, 14.848], [8.533, 8.115, 17.52], [5.772, 8.117, 20.016], [4.654, 6.367, 20.321], [3.248, 8.107, 19.835], [8.53, 2.874, 21.779], [3.406, 1.184, 17.529], [3.116, 0.42, 12.736], [0.829, 2.386, 14.201], [1.991, 8.116, 21.42], [1.989, 4.616, 21.427], [8.499, 4.621, 19.822], [2.125, 4.42, 17.421], [1.302, 9.539, 16.643], [8.498, 1.125, 19.822], [7.239, 1.121, 21.404], [1.975, 7.628, 16.571], [9.13, 0.951, 17.679], [8.53, 9.871, 21.772], [8.812, 4.637, 17.445], [7.512, 9.99, 17.708], [1.609, 3.602, 15.613], [3.246, 4.608, 19.843], [0.84, 9.868, 21.848], [4.656, 9.867, 20.313], [6.604, 10.273, 12.334], [1.991, 1.117, 21.422], [5.267, 7.806, 16.736], [0.527, 8.121, 20.026], [5.086, 0.84, 12.936], [6.091, 9.871, 21.834], [8.531, 6.375, 21.774], [9.055, 0.904, 15.807], [8.501, 8.119, 19.819], [5.124, 9.78, 14.309], [3.265, 10.108, 16.238], [5.769, 1.121, 20.02], [5.567, 9.726, 16.291], [0.801, 6.592, 15.385], [6.265, 0.705, 18.337], [7.148, 0.191, 10.67], [10.282, 4.872, 16.006], [5.663, 3.488, 12.252], [5.102, 5.09, 15.867], [2.295, 0.713, 14.486], [9.9, 8.208, 16.015], [9.493, 0.714, 13.074], [3.591, 7.674, 17.75], [3.244, 5.184, 11.146], [7.598, 7.849, 10.345], [4.359, 5.706, 13.945]]}, "run_times": ["melt and quench of 2 cells with the learned potential PET-MAD, 64 runs (156 atoms): 1,979 to 5,468 s each on 4 vCPUs (AMD EPYC, Intel Xeon).", "r²SCAN relaxation, 126 runs (156 atoms): 79 to 797 s each on 16 vCPUs (AMD EPYC, Intel Xeon).", "HSE06 single point, 4 runs (156 atoms): 360 to 636 s each on 16 vCPUs (AMD EPYC, Intel Xeon)."]}